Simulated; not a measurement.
{"formula": "Sr3W2O9", "space_group": "R-3c", "property": "relaxed structure and formation energy", "method": {"name": "r²SCAN", "program": "dft", "known_error": "On oxides and halides in our tests, it missed measured formation enthalpies by 0.07 eV per atom and volumes by 1% on average. Its competing phases and elements may have used any of our builds. Put on one zero, their energies agreed within 0.13 meV per atom in nine of ten, but about one magnetic run in fifty ended in another state."}, "notes": ["A learned potential took the relaxation's first steps, and DFT finished it. No distortion of lower symmetry was looked for, except any that an order of spins or orbitals brings, so the crystal may be unstable against one.", "The values with spin–orbit coupling rest on a further run, with no atom moved. All the others leave it out.", "The hull is built from a list of measured and predicted phases of these elements, in the same method. Most of those were relaxed by a learned potential and then loosely by DFT, which in a few left the potential's cell as it was.", "In our tests the cohesive energies of 22 transition metals missed by 0.4 eV per atom on average, and a compound carries its elements' errors in proportion.", "A label such as O1 counts that element's sites, in the structure's order.", "The formation energy is relative to fcc Sr (ferromagnetic in r²SCAN, unlike the real metal; the moments lower that metal by about 8 meV per Sr atom), bcc W and O₂ molecules.", "The relaxed crystal is itself among the listed phases, one from the Materials Project.", "In a wide-gap oxide of Ti, V, Nb, Ta, Mo or W, the gap in r²SCAN is typically 0 to 15% below the measured edge of absorption, by our tests."], "caution": "Some of these results are doubtful; see the notes after them.", "values": {"formation_energy_eV_per_atom": -2.866, "energy_above_hull_meV_per_atom": 70, "cohesive_energy_eV_per_atom": 6.21, "band_gap_eV": 3.86, "gap_is_direct": false, "least_direct_gap_eV": 3.93, "density_g_per_cm3": 6.89, "volume_Å3_per_atom": 13.34, "magnetic_order": "none", "formation_energy_with_spin_orbit_eV_per_atom": -2.858, "band_gap_with_spin_orbit_eV": 3.8, "least_direct_gap_with_spin_orbit_eV": 3.87, "dimensions_of_bonding": 3, "is_polar": false, "nearest_neighbours_Å": {"W–O": 1.81, "Sr–O": 2.69}, "neighbours": {"Sr": "12 O at 2.69 to 2.93 Å [SrO₁₂ anticuboctahedron]", "W": "6 O (3 at 1.81 and 3 at 2.07 Å) [WO₆ octahedron, uneven bonds, angles 76 to 104°]", "O1": "2 W at 2.07 Å (89° apart) and 4 Sr (2 at 2.75 and 2 at 2.90 Å)", "O2": "1 W at 1.81 Å and 4 Sr at 2.69 to 2.93 Å"}, "shortest_distances_of_other_pairs_Å": {"W–W": 2.92, "Sr–W": 3.39, "Sr–Sr": 3.9}, "lowest_mixture_of_other_formulas": [{"formula": "Sr2WO5", "space_group": "C2/m", "share_of_atoms": 0.571, "formation_energy_eV_per_atom": -2.97, "structure_is_from": "our own calculations"}, {"formula": "SrWO4", "space_group": "I4_1/a", "share_of_atoms": 0.429, "formation_energy_eV_per_atom": -2.89, "structure_is_from": "the Materials Project"}], "energy_above_that_mixture_meV_per_atom": 70}, "structure": {"cell": {"a": 9.769, "c": 13.559}, "sites": [["Sr", "18e", 0.3253, 0, 0.25], ["W", "12c", 0, 0, 0.1424], ["O", "18e", 0.8493, 0, 0.25], ["O", "36f", 0.005, 0.1706, 0.4132]], "relaxed_in": "r²SCAN", "before_relaxation": {"source": "a calculated one from the Materials Project", "space_group": "R-3c", "cell": {"a": 9.918, "c": 13.814}, "sites": [["Sr", "18e", 0.3266, 0, 0.25], ["W", "12c", 0, 0, 0.1435], ["O", "18e", 0.8487, 0, 0.25], ["O", "36f", 0.0028, 0.1702, 0.413]]}}, "notes_on_the_results": {"notes": ["In a separate calculation of its elastic constants at 0 K, a strain lowered the structure's energy, so it came out mechanically unstable. These values are for it undistorted.", "Through its 12 O, Sr shares faces with 8 Sr and 4 W, and corners with 6 Sr and 4 W. Through its 6 O, W shares faces with 6 Sr and 1 W, and corners with 6 Sr.", "Learned potentials relaxed some other structures of this formula and put them higher, and DFT didn't calculate them. The nearest are in space groups Pnma and P2_1/m, and are estimated to lie about 80 and 95 meV per atom higher.", "No moments survive from a start with parallel spins.", "The band gap is indirect, from Γ to a point near k = (0.17, 0.3, 0.01). The least direct gap lies at a point near k = (0.15, 0.08, 0.05). Here k is in the reciprocal axes of the conventional cell."]}, "run_times": {"relaxation_and_ground_state": ["The learned potential PET-MAD, first guess at the structure, which DFT may not use (28 atoms): 14 s on 4 vCPUs (Intel Xeon).", "r²SCAN single point, 3 runs (28 atoms): from 10 s (3×3×3 k-mesh) to 23 s (32 k-points, spin-polarised) on 4 vCPUs (AMD EPYC), summing to 53 s.", "r²SCAN relaxation (28 atoms, 32 k-points, 6 steps): 10 s on 16 vCPUs (AMD EPYC).", "r²SCAN single point with band energies, 2 runs (28 atoms, 32 k-points): 11 s (bands at 30 k-points) and 19 s (bands at 43 k-points) on 16 vCPUs (AMD EPYC).", "r²SCAN single point with band energies (28 atoms, 32 k-points, bands at 12 k-points): 18 s on 4 vCPUs (AMD EPYC).", "r²SCAN+SOC single point with band energies (28 atoms, 3×3×3 k-mesh, bands at 12 k-points): 23 s on 16 vCPUs (AMD EPYC).", "Together these used 22 vCPU-minutes."]}}